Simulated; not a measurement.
{"kind": "the pinning of a ferroelectric domain wall by a point defect", "material": "HfO₂", "phase": "the polar orthorhombic phase (Pca2₁), with its long axis a, its polar and spacer layers of oxygen stacked along b, and its polar axis c. Its non-polar parent is taken as the cubic fluorite", "condition": "on its own relaxed lattice", "wall": "180° wall on (100), with the tetragonal pattern reversed and the polar layers in register", "domains": "B is A under the operation (a,b,−c) about a cation's site of the cubic fluorite. The tetragonal pattern is the oxygen columns' alternating shift along a.", "route": "As the wall moves, the threefold oxygens pass through the cations' plane, into the next tetrahedron along c.", "defect": "Nb in place of Hf, with a charge of +1", "site": "at (0, 0, 0) of the non-polar parent's cell", "method": "Plane-wave PAW DFT at 0 K, with no applied field and no zero-point energy, in our DFT code, whose builds are named with the runs below. The main method is r²SCAN+rVV10, on whose forces the structures were relaxed. The periodic cell has 192 sites and two walls, and is 42 Å long. Its vectors are held at the clean cell's, midway through a step. The defect repeats every 7.1 Å along the wall, one to 51 Å², and every energy is for that area. A uniform background balances its charge, with no correction. Its images make a charged sheet, whose field can attract a wall that is more polarisable than a domain. One wall was put at 6 places, 2.6 Å apart. At each, the defect began on its own site, wherever the switching had carried that, and its diffusion wasn't searched. Deep in a domain the defect lies 11.8 Å or more from either wall. Each time DFT relaxed it, the learned potential PET-MAD then relaxed 11 shaken copies, and DFT tried the lowest other forms that it found, and those from the wall's other places, if any. PET-MAD also relaxed up to 10 starts each time with one nearby oxygen moved by about 1 Å. DFT tried up to three low forms from those, and any like forms from the other places, short of a hop, which lowered none of the structures. A wall's stated distance leaves out any slide or lean of under a fifth of a step. At its lowest place, the host's moves and any empty site count from a clean cell whose wall lies only about there, which can shift them by 0.1 Å or more. A climbing elastic band joins each place to the next. It began on the clean wall's path, and on another too where PET-MAD found a lower one from other orders of the moving rows. The values in r²SCAN, PBEsol, LDA and HSE06 are single points on the main method's structures, stretched to each one's own lattice, which tend to agree better than separate relaxations would. Our DFT code's energies are on a shifted 2×2×1 k-mesh, at a cutoff of 540 eV (510 in HSE06). Its search for lower electronic states was on for each of those points, which were closed shells, without spin.", "numerical_checks": "For 55 cases in AlN, GaN and ZnO, a cell of 1.5 or 2 times the area, with longer columns, changed 54 bindings by 0.012 eV on average (7% of their mean size, and 0.15 eV at most, though some under 0.04 eV rose by half or more), and one by 0.22 eV, or 46% (GaN's N vacancy with a charge of +3, which took another form in the wider cell). But the barrier through the defect, less the clean wall's, fell in 46 of the 47 that have one, on average by about 100% of its mean size, and in nine enough to change its sign. For three defects in PbTiO₃, at 2.25 times the area, those two changes were 27% and 87%. For six at HfO₂'s Pbca wall, at twice the area, they were 7% and 104%, and for a charged vacancy the second changed sign. At another of HfO₂'s (010) walls three bindings fell by 8 to 38%, most for a charged vacancy that had held the wall partway through a step. So barriers, and such bindings, hold only for the cell that is named. Other walls of fluorites, and the niobates, hadn't been compared so. In 16 cases VASP's bindings on the same structures differed by 4% on average. Three times as many shaken copies changed none of 15 defects in AlN, HfO₂ and PbTiO₃ by over 1 meV, but shakes can miss a lower form altogether. Only fluorites can have had such starts, and the method says if they did. ", "series": ["The 180° wall on (100), with the tetragonal pattern reversed and the polar layers in register, moving so that the threefold oxygens pass through the cations' plane, into the next tetrahedron along c, in HfO₂, on its own relaxed lattice, with a defect at (0, 0, 0) of the non-polar parent's cell, in a supercell of 192 sites, changing the defect", "The 180° wall on (100), with the tetragonal pattern reversed and the polar layers in register, moving so that the threefold oxygens pass through the cations' plane, into the next tetrahedron along c, with Nb in place of a cation, with a charge of +1, at (0, 0, 0) of the non-polar parent's cell, in a supercell of 192 sites, changing the crystal"], "lab_check": "No measured wall energy, barrier or binding energy was found for HfO₂ or ZrO₂, so these values are unchecked. Of the first twelve 180° walls calculated in Hf₀.₅Zr₀.₅O₂, the main method's lowest is the one that is locally Pbca, which is the one that has been imaged (PMC8814215). That is a weak test, since earlier calculations agree. A preprint's line scans find more La at two of HfO₂'s walls than in the domains (arXiv:2603.15041), and our mark, set beforehand, was that La paired with a vacancy binds by over 0.05 eV at more than half of the walls. It does so at four of the six that were calculated, one of them by only 0.07 eV, and the other two give no binding, since the vacancy hops. That too is weak, as it tests only a sign, and our rule for telling a hop was settled after those runs.", "frame": "The wall lies in the xy plane, with the domain A above it and B below, and a step moves it upwards, so that B grows. From the non-polar parent, A's cations are shifted against its anions towards +x, and B's towards −x, and at a 90° wall both towards +z as well. A row is a line of atoms along x.", "meanings": "The binding energy is how far the lowest of the wall's places lies below the defect deep in the domain that it prefers. It's about zero or negative for a defect that repels the wall. The highest climb is the largest rise from any place to a later one as the wall passes, where steps beyond those calculated are taken to have the clean barrier.", "binding_energy_eV": {"r²SCAN+rVV10": 0.093, "r²SCAN": 0.096, "PBEsol": 0.094, "LDA": 0.093, "HSE06": 0.098}, "energy_deep_in_B_less_that_deep_in_A_eV": {"r²SCAN+rVV10": 0.001, "r²SCAN": 0.002, "PBEsol": 0.002, "LDA": 0.002, "HSE06": 0.002}, "clean_wall's_barrier_eV": {"r²SCAN+rVV10": 0.097, "r²SCAN": 0.09, "PBEsol": 0.103, "LDA": 0.124, "HSE06": 0.097}, "barrier_of_the_step_through_the_defect_upwards_and_downwards_eV": {"r²SCAN+rVV10": [0.197, 0.137], "r²SCAN": [0.187, 0.128], "PBEsol": [0.2, 0.128], "LDA": [0.219, 0.139], "HSE06": [0.212, 0.151]}, "highest_climb_to_pass_the_defect_upwards_and_downwards_eV": {"r²SCAN+rVV10": [0.197, 0.19], "r²SCAN": [0.188, 0.186], "PBEsol": [0.2, 0.197], "LDA": [0.219, 0.216], "HSE06": [0.212, 0.196]}, "agreement": "The methods agree on the sign of the defect's binding energy to the wall, and span 5% of the largest value. The methods agree on the sign of the barrier of the step through the defect, as the mean of its two directions, less the clean wall's, and span 35% of the largest value. The methods agree on the sign of the highest climb to pass the defect, in the harder direction, less the clean wall's barrier, and span 17% of the largest value.", "as_the_wall_passes": {"states": ["defect deep in A", "wall 6.5 Å below the defect", "top of band 1", "wall 3.9 Å below the defect", "top of band 2", "wall 1.3 Å below the defect", "top of band 3", "wall 1.3 Å above the defect", "top of band 4", "wall 3.9 Å above the defect", "top of band 5", "wall 6.5 Å above the defect", "defect deep in B"], "energies_eV": {"r²SCAN+rVV10": [0.0, -0.007, 0.09, -0.006, 0.09, -0.093, 0.104, -0.033, 0.047, -0.011, 0.099, 0.008, 0.001], "r²SCAN": [0.0, -0.005, 0.084, -0.003, 0.082, -0.096, 0.091, -0.037, 0.036, -0.013, 0.092, 0.008, 0.002], "PBEsol": [0.0, -0.006, 0.093, -0.007, 0.085, -0.094, 0.106, -0.022, 0.045, -0.011, 0.103, 0.009, 0.002], "LDA": [0.0, -0.008, 0.109, -0.011, 0.097, -0.093, 0.126, -0.013, 0.064, -0.01, 0.121, 0.009, 0.002], "HSE06": [0.0, -0.004, 0.092, -0.002, 0.09, -0.098, 0.114, -0.037, 0.032, -0.012, 0.101, 0.01, 0.002]}}, "in_r²SCAN+rVV10": {"clean_wall_energy_mJ_per_m2": 268, "single_domain": {"lattice_Å": {"a": 5.231, "b": 5.018, "c": 5.043}, "change_of_polarisation_as_the_wall_passes_by_Berry_phases_µC_per_cm2": 136.1}, "deep_in_A": {"Nb in place of Hf": {"distances_to_the_nearest_counter_ions_Å": [1.9, 2.04, 2.04, 2.05, 2.07, 2.16, 2.22, 3.3], "Bader_charge": 2.89}, "furthest_move_of_a_host_atom": "O, by 0.11 Å"}, "deep_in_B": {"Nb in place of Hf": {"distances_to_the_nearest_counter_ions_Å": [1.9, 2.04, 2.04, 2.05, 2.07, 2.16, 2.22, 3.3], "Bader_charge": 2.89}, "furthest_move_of_a_host_atom": "O, by 0.11 Å"}, "at_the_lowest_of_the_wall's_places": {"Nb in place of Hf": {"distances_to_the_nearest_counter_ions_Å": [1.88, 2.01, 2.06, 2.12, 2.12, 2.14, 2.18, 3.22], "Bader_charge": 2.88}, "furthest_move_of_a_host_atom": "O, by 0.13 Å"}}, "from_the_last_filled_level_to_the_first_empty_one_on_the_k-mesh_deep_in_A_deep_in_B_and_at_the_lowest_place_eV": {"about": "The charged sheet bends the bands across this cell, which can narrow these by 1 eV or more, and in a squat cell its images can widen them. So they're neither the crystal's gap nor a lone defect's level.", "r²SCAN+rVV10": [2.8, 2.81, 3.02], "HSE06": [3.8, 3.82, 4.0], "with_the_walls_and_no_defect": {"r²SCAN+rVV10": 4.75, "HSE06": 5.88}}, "structure_in_r²SCAN+rVV10": {"about": "The atoms within 3.9 Å of the defect at the lowest of the wall's places, in Å from it.", "atoms": ["Nb 0.000 0.000 0.000", "O 0.319 1.700 -0.731", "O 0.556 0.880 1.714", "O 1.305 -0.739 -1.411", "O 1.213 -1.385 1.048", "O -1.159 -1.056 -1.429", "O -1.919 0.877 0.386", "O -1.250 -1.349 1.173", "O 3.061 0.902 0.429", "O 0.293 -3.189 -0.725", "Hf 2.489 -0.041 2.269", "Hf 2.433 -2.361 -0.332", "Hf -2.548 -0.042 2.273", "Hf -2.520 -2.316 -0.323", "O -0.421 0.923 -3.348", "Hf 0.194 -2.344 -2.621", "Hf -0.029 -2.372 2.613", "O 2.330 1.844 -2.181", "Hf 2.523 2.702 -0.323", "Hf -0.037 2.667 2.616", "Hf -2.610 2.657 -0.332", "Hf -2.360 0.000 -2.948", "Hf 0.207 2.695 -2.641"]}, "run_times": ["r²SCAN+rVV10 relaxation of the unit cell in our DFT code, with starts or steps proposed by the learned potential PET-MAD, and its Berry phases (12 atoms): 73 s on 8 vCPUs (AMD EPYC).", "r²SCAN+rVV10 relaxations and elastic bands of a clean wall in our DFT code, with starts or steps proposed by the learned potential PET-MAD (96 atoms): 1,931 s on 8 vCPUs (AMD EPYC).", "r²SCAN+rVV10 single points in our DFT code, with a search for lower electronic states (96 atoms): 954 s on 8 vCPUs (AMD EPYC).", "r²SCAN+rVV10 relaxations and elastic bands of the clean wall in the defect's cell, in our DFT code, with starts or steps proposed by the learned potential PET-MAD (192 atoms): 2,864 s on 32 vCPUs (AMD EPYC).", "r²SCAN+rVV10 relaxations of the defect with the wall at one place, in our DFT code, with starts or steps proposed by the learned potential PET-MAD, 8 runs (192 atoms): 369 to 1,115 s each on 16 vCPUs (AMD EPYC, Intel Xeon).", "r²SCAN+rVV10 relaxations in our DFT code, where the defect's forms at the wall's places differed, from each other's: 6 s on 16 vCPUs (AMD EPYC).", "a search by the learned potential PET-MAD for forms of the defect with one anion moved far, and r²SCAN+rVV10 relaxations in our DFT code of any low ones, 8 runs (192 atoms): 87 to 399 s each on 16 vCPUs (AMD EPYC, Intel Xeon).", "r²SCAN+rVV10 elastic bands of one step of the wall, in our DFT code, with starts or steps proposed by the learned potential PET-MAD, 5 runs (192 atoms): 1,812 to 3,849 s each on 16 vCPUs (AMD EPYC, Intel Xeon).", "r²SCAN+rVV10 single points in our DFT code, with a search for lower electronic states, 2 runs (192 atoms): 1,357 to 3,366 s each on 16 vCPUs (AMD EPYC, Intel Xeon).", "r²SCAN relaxation of the unit cell in our DFT code, with starts or steps proposed by the learned potential PET-MAD, and its Berry phases (12 atoms): 61 s on 8 vCPUs (AMD EPYC).", "r²SCAN single points in our DFT code, with a search for lower electronic states, 2 runs (192 atoms): 1,471 to 2,475 s each on 16 vCPUs (AMD EPYC).", "PBEsol relaxation of the unit cell in our DFT code, with starts or steps proposed by the learned potential PET-MAD, and its Berry phases (12 atoms): 63 s on 8 vCPUs (AMD EPYC).", "PBEsol single points in our DFT code, with a search for lower electronic states, 2 runs (192 atoms): 311 to 3,326 s each on 16 vCPUs (AMD EPYC, Intel Xeon).", "LDA relaxation of the unit cell in our DFT code, with starts or steps proposed by the learned potential PET-MAD, and its Berry phases (12 atoms): 55 s on 8 vCPUs (AMD EPYC).", "LDA single points in our DFT code, with a search for lower electronic states, 2 runs (192 atoms): 309 to 655 s each on 16 vCPUs (AMD EPYC).", "HSE06 relaxation of the unit cell in our DFT code, with starts or steps proposed by the learned potential PET-MAD (12 atoms): 63 s on 8 vCPUs (AMD EPYC).", "HSE06 single points in our DFT code, with a search for lower electronic states (192 atoms): 183 s on one H200.", "HSE06 single points in our DFT code, with a search for lower electronic states (192 atoms): 356 s on one H100."]}